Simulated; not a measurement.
{"title": "PH₃(g) → PH₂* + H*, at two atoms of one trimer (bare As and bare As) on InAs(111)B-2×2", "sort": "dissociative adsorption", "process": "epitaxy on InAs from the vapour, or its doping, pretreatment or contamination", "equation": "PH₃(g) → PH₂* + H*", "surface": "InAs(111)B-2×2: one As trimer and one rest atom in each 2×2 unit. It is clean. The site is two atoms of one trimer (As and As), which are bare. In the equation, * marks a group on the surface.", "molecules": ["phosphine"], "series": [{"series": "dissociative adsorption, as the crystal changes (reaction: PH₃(g) → PH₂* + H*; face: (111)B-2×2; cover of the other sites: none; at two atoms of one trimer (bare As and bare As))", "what_changes": "the crystal", "here": "InAs"}, {"series": "dissociative adsorption, as the face changes (reaction: PH₃(g) → PH₂* + H*; crystal: InAs; cover of the other sites: none)", "what_changes": "the face", "here": "(111)B-2×2, at two atoms of one trimer (bare As and bare As)"}, {"series": "dissociative adsorption, as the reaction changes (crystal: InAs; face: (111)B-2×2; cover of the other sites: none; at two atoms of one trimer (bare As and bare As))", "what_changes": "the reaction", "here": "PH₃(g) → PH₂* + H*"}], "method": {"slab": "The slab has 6 atomic layers, and was built at the bulk's r²SCAN+rVV10 lattice constants. Its lowest two layers are held, as is the underside's ending of H on three dangling bonds in four and AsH₃ on the fourth. The top's reconstruction and cover were chosen, and weren't tested against others. For this record DFT relaxed all but the 45 held atoms of the slab's 102 (In₃₆As₄₈H₁₈), in a periodic cell of 14.90 by 14.90 Å at 60° (1.92 nm²) that is 30 Å high.", "dft": "Plane-wave PAW DFT in our DFT code, with a cutoff of 510 eV (around which the plane waves fade out), a 2×2 mesh of k-points shifted from Γ by 0.5 and 0.5 of a step, Gaussian smearing of 0.02 eV and a dipole correction. Each gas is one molecule in a box, at the same cutoff. Structures were converged on r²SCAN+rVV10's own forces, to 0.03 eV/Å unless a doubt says otherwise, by our optimiser, in which a learned potential only chooses the next point. Each energy is then a single point with a search for lower electronic states, magnetic ones included. The values in HSE06-D3(BJ), rev-vdW-DF2 and RPBE are such single points on r²SCAN+rVV10's structures, and not those methods' own minima or saddles. RPBE has no dispersion term, so can put a state that dispersion binds, as it does a large adsorbed molecule, far too high.", "search": "Paths were searched with the potential PET-MAD (PET-MAD-S 1.6, learned from r²SCAN without spin), with D3(BJ) added. From 2 choices of reacting atoms it relaxed 123 poses with the bonds half made, tried to climb from 20 of them to saddles, and drove the bonds from 10 other starts, and found 18 paths, repeats included. 3 of the lowest paths were then tried in DFT. The record gives one that runs downhill from the gas if there is one, and otherwise the lowest, preferring those without side reactions. Each saddle has a negative curvature in DFT, and was followed down on both sides. A lower path, or another reaction altogether, may exist. Any barrier between the gas and the path's start wasn't searched for in DFT.", "zero_point_terms": "They are harmonic, from the vibrations of 9 atoms at and around the reacting bonds, with all the others held. Each is for r²SCAN+rVV10's own states, and needn't suit a method whose value is between others.", "warnings": "The optimiser's points go through the program's interface for dynamics, which can warn of a trajectory's energy whenever the search jumps to an unrelated structure. A real change of electronic state at a given structure shows against its single point, and is then listed as a doubt."}, "known_errors": ["This sort of step missed our check against measurements. Against 3 measured activation energies of hydrides' and HCl's sticking on Si(001) and Ge(001), with zero-point terms added and the lowest of our mechanisms for each, r²SCAN+rVV10 was off by 0.33 eV on average (98% of their mean size), and too low in each. On the same structures the error was 0.26 eV (77%) in HSE06-D3(BJ), 0.21 eV (62%) in rev-vdW-DF2, 0.19 eV (57%) in RPBE. An apparent activation energy of sticking is only a rough measure of the saddle's energy from the gas.", "In 94 random steps of this kind, a second search with two to four times the tries found a path more than 0.1 eV lower, or one with no barrier, in 6, where barriers averaged 1.0 eV. Six slower ones hadn't ended, and neither search can find a mechanism that wasn't among its routes.", "On our structures, mostly of non-metals, VASP's single points repeated 133 of r²SCAN+rVV10's barriers to 0.008 eV on average (1% of their mean size), and 159 reaction energies to 0.012 eV (1%). A finer k-mesh moved such values by under 0.01 eV on average (under 1%), and by 0.17 eV at most.", "Energies are electronic ones, extrapolated to no smearing, with no zero-point, thermal or entropy terms and no spin–orbit coupling. They hold for this slab and coverage, and the slab's size wasn't varied for this case."], "doubts": ["Some of these results are doubtful; see the notes after them."], "reacting_bonds": {"site_and_mechanism": "PH₂ goes to a surface As atom and H to the other", "bonds_to_form": ["P103–As97", "H104–As98"], "bonds_to_break": ["P103–H104"], "bonds_free_to_break_or_stay": ["As97–As98"]}, "outcome": "One saddle was found on the path.", "values": [{"quantity": "barrier", "definition": "The energy of the saddle less that of the adsorbed complex. The path itself starts 0.19 eV above the latter, and no barrier between those two was calculated.", "eV": {"r²SCAN+rVV10": 2.23, "HSE06-D3(BJ)": 2.35, "rev-vdW-DF2": 2.07, "RPBE": 1.89}, "agreement": "The slab's 3 methods with dispersion span 0.28 eV, or 13% of r²SCAN+rVV10's value.", "zero_point_term_to_add_eV": {"r²SCAN+rVV10": -0.09}}, {"quantity": "saddle's energy from the gas", "definition": "The energy of the saddle less that of the reactants apart. It's negative where the saddle lies below the gas's level.", "eV": {"r²SCAN+rVV10": 1.9, "HSE06-D3(BJ)": 1.89, "rev-vdW-DF2": 1.78, "RPBE": 2.06}, "agreement": "The slab's 3 methods with dispersion agree on the sign, and span 0.12 eV, or 6% of r²SCAN+rVV10's value. RPBE, without dispersion, has the same sign as r²SCAN+rVV10.", "zero_point_term_to_add_eV": {"r²SCAN+rVV10": -0.05}}, {"quantity": "reverse barrier, with further reactions", "definition": "The energy of the saddle less that of the path's end. It isn't that of the equation as written, since other bonds have changed too (in the path's end, As4–As97 parted).", "eV": {"r²SCAN+rVV10": 0.64, "HSE06-D3(BJ)": 0.67, "rev-vdW-DF2": 0.52, "RPBE": 0.53}, "agreement": "The slab's 3 methods with dispersion span 0.15 eV, or 23% of r²SCAN+rVV10's value.", "zero_point_term_to_add_eV": {"r²SCAN+rVV10": -0.08}}, {"quantity": "largest rise", "definition": "Each method's own largest rise from one state to a later one, between the reactants and the products, among the states that it calculated. In r²SCAN+rVV10 it's from the adsorbed complex to the saddle.", "eV": {"r²SCAN+rVV10": 2.23, "HSE06-D3(BJ)": 2.35, "rev-vdW-DF2": 2.07, "RPBE": 2.06}, "agreement": "The slab's 3 methods with dispersion span 0.28 eV, or 13% of r²SCAN+rVV10's value.", "zero_point_term_to_add_eV": {"r²SCAN+rVV10": -0.09}}, {"quantity": "adsorption energy", "definition": "The energy of the adsorbed complex less that of the reactants apart. It's negative where the gas binds, before it reacts. Only places near the reacting sites were searched.", "eV": {"r²SCAN+rVV10": -0.33, "HSE06-D3(BJ)": -0.46, "rev-vdW-DF2": -0.29, "RPBE": 0.17}, "agreement": "The slab's 3 methods with dispersion agree on the sign, and span 0.17 eV, or 52% of r²SCAN+rVV10's value. RPBE, without dispersion, has the opposite sign to r²SCAN+rVV10.", "zero_point_term_to_add_eV": {"r²SCAN+rVV10": 0.04}}, {"quantity": "reaction energy, with further reactions", "definition": "The energy of the path's end less that of the reactants apart. It's negative where the step releases energy. The product is the minimum in which this path ends, and may not be the lowest. It isn't that of the equation as written, since other bonds have changed too (in the path's end, As4–As97 parted).", "eV": {"r²SCAN+rVV10": 1.26, "HSE06-D3(BJ)": 1.22, "rev-vdW-DF2": 1.26, "RPBE": 1.54}, "agreement": "The slab's 3 methods with dispersion agree on the sign, and span 0.04 eV, or 3% of r²SCAN+rVV10's value. RPBE, without dispersion, has the same sign as r²SCAN+rVV10.", "zero_point_term_to_add_eV": {"r²SCAN+rVV10": 0.03}}, {"quantity": "reaction energy to the lowest product found", "definition": "The same equation's energy, to the lowest product of a separate search over sites and conformers, which was built by rule and relaxed by DFT. No path to that product was calculated. This case's series take this value. Its route or site, before it relaxed: PH₂ goes to a surface As atom and H to the other. In it As97 is bonded to H104, As4 and As99; As98 is bonded to P103, As6 and As99; P103 is bonded to H106, H105 and As98; H104 is bonded to As97.", "eV": {"r²SCAN+rVV10": -0.16, "HSE06-D3(BJ)": -0.34, "rev-vdW-DF2": -0.09, "RPBE": 0.37}, "agreement": "The slab's 3 methods with dispersion agree on the sign, and span 0.25 eV, or 156% of r²SCAN+rVV10's value. RPBE, without dispersion, has the opposite sign to r²SCAN+rVV10."}], "rate_constants": {"about": "log₁₀ of rates in s⁻¹ over one saddle at one site, by harmonic transition-state theory. Each takes its method's energies, and r²SCAN+rVV10's quantum vibrations of the atoms that the zero-point terms cover, with those under 50 cm⁻¹ raised to that. The spread is that of the methods with dispersion. It isn't the whole error, since tunnelling, other paths, anharmonic motion and the other atoms' entropy are left out. None is given where a barrier is too low for the theory, or from a molecule that the method binds by under 3kT. They haven't been checked against measurements, and aren't rates of growth or etching.", "tables": [{"of": "From the gas over the saddle. It's for a free site and an ideal gas at 1 Torr, and holds while adsorbed molecules mostly desorb again. None is given where they would mostly fill the site.", "rates": [{"celsius": 400, "log10_per_second": {"r²SCAN+rVV10": -10.8, "HSE06-D3(BJ)": -10.8, "rev-vdW-DF2": -10.0, "RPBE": -12.1}, "spread_in_decades": 0.8}, {"celsius": 550, "log10_per_second": {"r²SCAN+rVV10": -8.1, "HSE06-D3(BJ)": -8.1, "rev-vdW-DF2": -7.4, "RPBE": -9.1}, "spread_in_decades": 0.7}, {"celsius": 700, "log10_per_second": {"r²SCAN+rVV10": -6.2, "HSE06-D3(BJ)": -6.2, "rev-vdW-DF2": -5.7, "RPBE": -7.1}, "spread_in_decades": 0.5}]}, {"of": "From the adsorbed complex over the saddle. The molecule can desorb instead, so this doesn't rank gases by how readily they react.", "rates": [{"celsius": 400, "log10_per_second": {"r²SCAN+rVV10": -3.8, "HSE06-D3(BJ)": -4.8, "rev-vdW-DF2": -2.7, "RPBE": null}, "spread_in_decades": 2.1}, {"celsius": 550, "log10_per_second": {"r²SCAN+rVV10": -0.9, "HSE06-D3(BJ)": -1.6, "rev-vdW-DF2": 0.1, "RPBE": null}, "spread_in_decades": 1.7}, {"celsius": 700, "log10_per_second": {"r²SCAN+rVV10": 1.2, "HSE06-D3(BJ)": 0.5, "rev-vdW-DF2": null, "RPBE": null}}]}]}, "states": {"about": "All of these are r²SCAN+rVV10's, unless a key names another method. An atom's number is its place in the cell, and a bonded neighbour is any atom within about 1.3 times the sum of the covalent radii, which at a saddle can be a mere contact. Energies count from the surface before the step, with any arriving gas far away. An imaginary wavenumber is from DFT's curvature along a direction that the optimiser's model gave, so its size is a lower limit. Stiff vibrations are the harmonic ones above 1300 cm⁻¹, of the atoms around the reacting bonds alone. Bader's charges are left out where their basins were doubtful, and on a slab with covalent bonds between like atoms, where their signs can mislead. Löwdin's are on another scale, and are too positive by the electrons that their orbitals miss, as their mean shows. A slab's gap and edges are those of the whole thin slab at its k-points, surface states and underside included, so they aren't the material's own. Those points omit Γ, so they can overstate even the slab's gap, and serve only to compare states. Where a molecule has no bound empty level, its LUMO is a state of its box. The dipole is the whole cell's, and is positive where its positive end is on top.", "in_order": [{"state": "the surface before the step", "is": "a minimum", "lengths_Å": {"As97–As98": 2.49}, "bonded_neighbours_Å": {"As97": "As4 2.45, As98 2.49, As99 2.50", "As98": "As6 2.45, As99 2.49, As97 2.49"}, "loewdin_charges_e": {"As97": 0.08, "As98": 0.08, "mean of all atoms": 0.03}, "gap_eV": {"r²SCAN+rVV10": 1.37, "HSE06-D3(BJ)": 1.68}, "band_edges_from_the_vacuum_eV": {"r²SCAN+rVV10": {"highest_filled": -5.44, "lowest_empty": -4.07}, "HSE06-D3(BJ)": {"highest_filled": -5.61, "lowest_empty": -3.93}}, "dipole_e_Å": -1.62}, {"state": "the arriving gas", "is": "a molecule of PH₃", "lengths_Å": {"P103–H104": 1.42}, "stiff_vibrations_per_cm": [2395, 2403, 2405], "bonded_neighbours_Å": {"P103": "H104 1.42, H105 1.42, H106 1.42", "H104": "P103 1.42"}, "loewdin_charges_e": {"P103": 0.06, "H104": 0.04, "mean of all atoms": 0.05}, "homo_lumo_gap_eV": {"r²SCAN+rVV10": 6.77, "HSE06-D3(BJ)": 6.92}}, {"state": "the adsorbed complex", "is": "a minimum off the path, the lowest that was found with the gas whole, which may lie at another site", "energy_eV": -0.33, "lengths_Å": {"P103–H104": 1.42, "P103–As94": 3.65, "P103–As97": 3.66}, "stiff_vibrations_per_cm": [2391, 2399, 2401], "bonded_neighbours_Å": {"As94": "As1 2.44, As95 2.49, As96 2.49", "As97": "As4 2.45, As98 2.49, As99 2.49", "P103": "H106 1.42, H105 1.42, H104 1.42", "H104": "P103 1.42"}, "loewdin_charges_e": {"As94": 0.07, "As97": 0.06, "P103": 0.04, "H104": 0.05, "mean of all atoms": 0.03}, "gap_eV": {"r²SCAN+rVV10": 1.37, "HSE06-D3(BJ)": 1.68}, "dipole_e_Å": -1.53}, {"state": "the path's start", "is": "a minimum", "energy_eV": -0.14, "lengths_Å": {"P103–As97": 3.78, "H104–As98": 3.74, "P103–H104": 1.42, "As97–As98": 2.5}}, {"state": "the saddle", "is": "a saddle", "energy_eV": 1.9, "lengths_Å": {"P103–As97": 2.76, "H104–As98": 1.54, "P103–H104": 2.36, "As97–As98": 2.46}, "angles_deg": {"H104–P103–As97": 72, "As98–As97–P103": 77, "P103–H104–As98": 112, "As97–As98–H104": 95}, "imaginary_wavenumber_per_cm": 514, "stiff_vibrations_per_cm": [1957, 2340, 2376], "bonded_neighbours_Å": {"As97": "As98 2.46, As99 2.52, As4 2.63, P103 2.76", "As98": "H104 1.54, As97 2.46, As99 2.48, As6 2.49", "P103": "H105 1.42, H106 1.43, As97 2.76", "H104": "As98 1.54"}, "loewdin_charges_e": {"As97": 0.17, "As98": 0.26, "P103": -0.09, "H104": 0.08, "mean of all atoms": 0.03}, "gap_eV": {"r²SCAN+rVV10": 1.17, "HSE06-D3(BJ)": 1.42}, "dipole_e_Å": -1.6}, {"state": "the path's end", "is": "a minimum", "energy_eV": 1.26, "lengths_Å": {"P103–As97": 2.36, "H104–As98": 1.51, "P103–H104": 3.35, "As97–As98": 2.44}, "stiff_vibrations_per_cm": [2183, 2364, 2383], "bonded_neighbours_Å": {"As97": "P103 2.36, As98 2.44, As99 2.52", "As98": "H104 1.51, As6 2.40, As97 2.44, As99 2.46", "P103": "H105 1.42, H106 1.42, As97 2.36", "H104": "As98 1.51"}, "loewdin_charges_e": {"As97": 0.17, "As98": 0.32, "P103": 0.07, "H104": 0.06, "mean of all atoms": 0.03}, "gap_eV": {"r²SCAN+rVV10": 1.33, "HSE06-D3(BJ)": 1.67}, "dipole_e_Å": -1.2, "other_bonds_since_the_reactants": "As4–As97 parted"}]}, "structures": {"about": "Positions in Å of the reacting groups and the atoms that hold them, with the vacuum along +z. The slab is periodic in its plane, so two bonded atoms may be printed a cell apart. The minima and saddles are r²SCAN+rVV10's.", "the path's start": "As4 8.76 2.26 16.89; As6 12.29 4.30 16.89; As97 9.22 3.05 19.16; As98 11.38 4.30 19.16; As99 9.22 5.55 19.17; P103 10.55 4.01 22.57; H104 11.71 4.78 22.86; H105 11.28 2.80 22.43; H106 10.25 3.78 23.94", "the saddle": "As4 8.73 2.24 17.06; As6 12.37 4.31 16.84; As97 9.00 3.25 19.47; As98 11.18 4.30 19.03; As99 9.18 5.76 19.23; P103 9.73 4.22 21.95; H104 11.58 4.42 20.51; H105 10.68 3.23 22.32; H106 10.60 5.32 22.21", "the path's end": "As4 8.70 2.12 17.35; As6 12.36 4.33 16.77; As97 9.48 4.11 20.06; As98 11.50 4.88 18.94; As99 9.62 6.46 19.13; P103 10.02 4.97 22.19; H104 12.51 5.30 19.98; H105 11.03 4.01 22.47; H106 10.95 5.97 21.81"}, "notes_on_the_results": {"doubts": ["By the path's end, As4–As97 parted too. The equation doesn't show that, and the energies include it."]}, "run_times": ["relaxations with the learned potential PET-MAD and D3(BJ) (102 atoms): 26 s on 8 vCPUs (AMD EPYC).", "search for the step's paths with the learned potential PET-MAD and D3(BJ) (106 atoms): 3,451 s on 16 vCPUs (AMD EPYC).", "r²SCAN+rVV10 relaxation in our DFT code, with the learned potential PET-MAD choosing the steps, 11 runs (102 to 106 atoms): 94 to 559 s each on 16 vCPUs (AMD EPYC, Intel Xeon).", "r²SCAN+rVV10 single point in our DFT code, with a search for lower electronic states, 14 runs (102 to 106 atoms): 210 to 647 s each on 16 vCPUs (AMD EPYC, AMD EPYC 9755, Intel Xeon, Intel Xeon 6975P-C).", "r²SCAN+rVV10 relaxation of a molecule in our DFT code, with the learned potential PET-MAD choosing the steps, 2 runs (4 atoms): 12 to 22 s each on 8 vCPUs (AMD EPYC).", "r²SCAN+rVV10 single point of a molecule in our DFT code, with a search for lower electronic states (4 atoms): 16 s on 8 vCPUs (AMD EPYC).", "r²SCAN+rVV10 search for saddles and their ends in our DFT code, with the learned potential PET-MAD choosing the steps (106 atoms): 8,424 s on 16 vCPUs (Intel Xeon).", "search for the lowest product with the learned potential PET-MAD and D3(BJ) (106 atoms): 547 s on 16 vCPUs (AMD EPYC).", "rev-vdW-DF2 single point in our DFT code, with a search for lower electronic states, 2 runs (102 to 106 atoms): 129 to 292 s each on 16 vCPUs (AMD EPYC, Intel Xeon 6975P-C).", "RPBE single point in our DFT code, with a search for lower electronic states, 2 runs (102 to 106 atoms): 130 to 336 s each on 16 vCPUs (AMD EPYC, Intel Xeon 6975P-C).", "HSE06-D3(BJ) single point in our DFT code, with a search for lower electronic states (106 atoms): 45 s on one H100.", "ωB97M-V single point in our DFT code, with a search for lower electronic states (106 atoms): 151 s on one H100.", "rev-vdW-DF2 single point of a molecule in our DFT code, with a search for lower electronic states (4 atoms): 9 s on 8 vCPUs (AMD EPYC).", "RPBE single point of a molecule in our DFT code, with a search for lower electronic states (4 atoms): 6 s on 8 vCPUs (AMD EPYC).", "HSE06-D3(BJ) single point of a molecule in our DFT code, with a search for lower electronic states (4 atoms): 10 s on 8 vCPUs (AMD EPYC).", "HSE06-D3(BJ) single point in our DFT code, with a search for lower electronic states (102 atoms): 40 s on one H200.", "rev-vdW-DF2 single points on 3 structures in our DFT code, with a search for lower electronic states (106 atoms): 453 s on 16 vCPUs (AMD EPYC).", "RPBE single points on 3 structures in our DFT code, with a search for lower electronic states (106 atoms): 1,177 s on 16 vCPUs (Intel Xeon).", "HSE06-D3(BJ) single points on 3 structures in our DFT code, with a search for lower electronic states (106 atoms): 122 s on one H100.", "r²SCAN+rVV10 force constants by finite differences in our DFT code, 4 runs (102 to 106 atoms): 700 to 1,806 s each on 16 vCPUs (AMD EPYC).", "r²SCAN+rVV10 force constants by finite differences in our DFT code (4 atoms): 36 s on 8 vCPUs (AMD EPYC)."]}